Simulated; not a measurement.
{"formula": "FeNb3S6", "space_group": "P6_322", "property": "Bader charges", "method": {"name": "r²SCAN, with Bader's analysis of the density", "program": "our DFT code", "known_error": "In our tests on over 100 crystals, our DFT code's and VASP's mean charges of an element differed by 0.01 e in the median, and by about 0.3 e at most, in perchlorates, where our DFT code's match a calculation with all the electrons."}, "notes": ["A Bader charge is not an oxidation state: in a salt it's usually smaller, and in an alloy it also counts how the atoms share the space.", "Our own script averages the atoms' charges, and gives any maximum of the density on a bond between two like atoms of a non-metal or metalloid to those atoms.", "Electrons between the atoms, as in an electride, count as an atom's unless the density has a maximum there.", "The remaining notes are on the crystal's structure and ground state.", "Without a U, r²SCAN can turn an insulating sulfide or selenide with moments into a metal, as r²SCAN did GaV₄S₈ in our tests, though most such metals had no gap in HSE06 either.", "r²SCAN can give a metal moments that are too large, or that the real one lacks, and can choose the wrong order."], "values": {"mean_charges_e": {"Fe": 1.12, "Nb": 1.59, "S": -0.98}, "mean_basin_volumes_Å3": {"Fe": 10.4, "Nb": 13.1, "S": 21.5}}, "structure": {"cell": {"a": 5.804, "c": 12.241}, "sites": [["Fe", "2c", "1/3", "2/3", 0.25], ["Nb", "2a", 0, 0, 0], ["Nb", "4f", "1/3", "2/3", 0.5021], ["S", "12i", -0.0009, 0.3322, 0.6275]], "relaxed_in": "r²SCAN", "starting_structure": "a measured one from the Crystallography Open Database"}, "ground_state": {"method": "r²SCAN", "program": "our DFT code", "energy_above_hull_meV_per_atom": 0, "magnetic_order": "antiferromagnetic"}, "run_times": {"this_property": ["Our DFT code, r²SCAN single point with Bader charges (40 atoms, 120 k-points, spin-polarised): 8.5 min on 16 vCPUs (AMD EPYC)."]}}